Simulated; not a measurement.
{"formula": "Mg4SiTe6", "space_group": "Cc", "property": "effective masses", "method": {"name": "r²SCAN+rVV10 without spin–orbit coupling or phonons, as the bare bands' conductivity masses, averaged over each edge's carriers at 300 K", "program": "The DFT code and BoltzTraP2 26.3.1", "known_error": "In our tests against HSE06 with spin–orbit coupling, r²SCAN's mean masses were 8% off for the electrons of 12 semiconductors and 13% off for the holes of nine, which were mostly too light."}, "notes": ["A carrier's mass is the harmonic mean over directions.", "The distance to the next band is the least at one k-point, among the states within 0.1 eV of the edge.", "Spin–orbit coupling on its heavy atoms can change the masses markedly.", "The remaining notes are on the crystal's structure and ground state.", "Without spin–orbit coupling, a narrow gap in r²SCAN+rVV10 of a compound of Sb, Te, Hg or Tl can be too wide as well as too narrow."], "values": {"electron_mass_mₑ": 0.28, "electron_masses_by_direction_mₑ": {"at 13° from a": 0.26, "across that direction": 0.29}, "electron_density_of_states_mass_mₑ": 0.27, "effective_density_of_conduction_states_at_300_K_per_cm3": 3.6e+18, "conduction_bottom_at": "Γ", "distance_to_the_next_conduction_band_eV": 0.87, "hole_mass_mₑ": 0.7, "hole_masses_by_direction_mₑ": {"at 3° from a": 0.36, "along b": 0.81, "at 3° from the normal to the ab plane": 3.2}, "hole_density_of_states_mass_mₑ": 0.85, "effective_density_of_valence_states_at_300_K_per_cm3": 2e+19, "valence_top_at": "Γ", "distance_to_the_next_valence_band_eV": 0.0}, "structure": {"cell": {"a": 13.75, "b": 7.857, "c": 13.741, "beta": 110.07}, "sites": [["Mg", "4a", 0, 0.0791, 0], ["Mg", "4a", 0.1338, 0.3113, 0.3464], ["Mg", "4a", 0.3215, 0.3928, 0.694], ["Mg", "4a", 0.3467, 0.11, 0.009], ["Si", "4a", 0.0699, 0.2255, 0.7559], ["Te", "4a", 0.1153, 0.48, 0.6715], ["Te", "4a", 0.1414, 0.0342, 0.2049], ["Te", "4a", 0.1472, 0.276, 0.9461], ["Te", "4a", 0.3233, 0.2454, 0.5078], ["Te", "4a", 0.3785, 0.2577, 0.2059], ["Te", "4a", 0.4504, 0.2703, 0.8877]], "relaxed_in": "r²SCAN+rVV10", "starting_structure": "a calculated one from the Alexandria database"}, "ground_state": {"method": "r²SCAN+rVV10", "program": "dft", "energy_above_hull_meV_per_atom": 26, "magnetic_order": "none"}, "run_times": {"this_property": ["r²SCAN+rVV10 single point with band energies, 6 runs (22 atoms, 15 k-points): from 22 s (bands at 25 k-points) to 2.5 min (bands at 320 k-points) on 16 vCPUs (AMD EPYC), summing to 8.6 min.", "BoltzTraP2, band interpolation and Boltzmann transport (22 atoms, 6 bands, 493 irreducible k-points): 11 s on 4 vCPUs (AMD EPYC).", "Together these used 2.3 vCPU-hours."]}}